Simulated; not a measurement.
{"material": "amorphous SiO₂/largely crystalline HfO₂ with an oxide layer of 50% Sm and 50% Ti", "family": "dipole layers between amorphous silica and largely crystalline hafnia", "design": {"dopant": "Ti", "codopant": "Sm", "share": 50}, "added_cations_1e14_per_cm2": {"Sm": 3.63, "Ti": 3.63}, "method": "Learned potentials made this structure. NEP89 quenched the two films, and PET-MAD relaxed them, and then, with every mass set to 25 u, melted the middle of the stack at 5000 K, held it at 3200 K for 4.5 ps, cooled it to 1400 K in 9 ps and then to 100 K, and relaxed it. r²SCAN in our DFT code at 500 eV (PAW, Γ point, dipole correction) then relaxed it for up to 12 steps, towards 0.12 eV/Å. Atoms tagged 0 stayed where the potentials put them, and those tagged 2 moved as one body. The undoped stacks' and crystalline oxides' values were calculated beforehand in our DFT code, with the same PAW files. A threshold shift is the vacuum step of a blank, which is the same stack with a layer of HfO₂, less this stack's. The learned potential is poor for open 4f shells, so it melted Y in place of Sm, and only the DFT relaxation tells the two apart. There Sm is trivalent, with its 4f electrons held in the core, so their levels are left out of the gap.", "check_against_measurements": "This method missed its check: for six elements, differences between mean shifts were 0.32 V off, where 0.25 was allowed and predicting no change gives 0.44. That supports a large change's direction, and not its size. The other quantities are unchecked. No measured shift was compared for Sm. Measured with Ti alone, in other stacks: about +0.25 V for 1 nm of its oxide (Maeng et al., Applied Physics Letters 96, 082905, 2010).", "limits": "There is no silicon channel, gate metal or fixed charge, and the layer was put at the interface by hand. The potentials have no explicit long-range electrostatics. PET-MAD's energies favour large dipoles more than r²SCAN's do, so it probably exaggerates differences between layers. The slab's free faces can set its gap. The melt's height is fixed by an assumed volume for each oxide, which the added thickness mostly repeats.", "note": "This is one small glass. Its step scatters from glass to glass by 0.6 to 1.2 V, depending on the layer, so only the mean of many is a prediction. A state's shares are as our DFT code divides it among the atoms, and another division would give other shares.", "caution": "Some of these results are doubtful; see the notes after them.", "zero_of_the_shifts": "The blank only adds HfO₂ to HfO₂, which should shift nothing, yet its vacuum step lies 0.26 ± 0.05 V from that of the stack with no layer, for an unknown cause. So the zero of these shifts is unsure by about that much, and those from the blank were mostly more negative than the measured ones. This layer's mean shift is negative from the blank and positive from the stack with no layer, so the calculation doesn't show which way it moves a threshold.", "threshold_shift_of_all_cells_V": {"mean": -0.202, "standard_error": 0.065, "cells": 126, "mean_from_the_stack_with_no_layer": 0.062}, "r2SCAN": {"vacuum_step_hafnia_less_silica_eV": -1.839, "slab_gap_eV": 3.292, "highest_filled_state_shares": {"O": 0.95, "Si": 0.01, "Hf": 0.02, "Sm": 0.01, "Ti": 0.01}, "lowest_empty_state_shares": {"O": 0.22, "Si": 0.0, "Hf": 0.03, "Sm": 0.03, "Ti": 0.72}, "threshold_shift_V": 0.5, "largest_force_left_eV_per_angstrom": 0.065, "dopants": {"Sm": {"effective_coordination_number": 5.73, "oxygen_bond_angstrom": 2.323, "share_of_its_oxygens_on_Si": 0.1, "share_of_its_oxygens_on_Hf": 0.7}, "Ti": {"effective_coordination_number": 4.83, "oxygen_bond_angstrom": 1.903, "share_of_its_oxygens_on_Si": 0.28, "share_of_its_oxygens_on_Hf": 0.5}}, "Si_O_Si_bridges": 45, "oxygens_on_one_Si": 6, "O_O_bonds": 0}, "structure_from_the_learned_potentials": {"cell_angstrom": [10.5, 10.5, 30.0], "elements": "O Si O O O O Si O O O Si O O O Si O O Si O Si O Si O O O Si O Si Si O Si Si O O O O Si O O O O O Si O O O O O Si Si Si Si O O O O O O O O Si O O Si Si Si O O Si O Si O Hf O O O Hf Hf Hf O O O Hf Hf O O O Hf Hf O O Hf O O O O Hf O O Hf Hf Hf O O O O O O Hf O Hf O O O O O Hf O Hf Hf O Hf O Hf O O O O O O Hf O Hf O O O O O Hf Hf O O O O Sm Ti O O O Sm O O Ti O O O O Ti O O O Ti Sm O O Sm", "tags": "1010111101100101101110101000101111011100001000010010101001000001011011002222222111221221121211111221122211222111212121212121212122112212121112111111111111111111111111", "positions_angstrom": [[6.448, 2.804, 11.075], [9.276, 6.598, 9.186], [1.66, 10.432, 11.125], [2.996, 5.014, 5.469], [5.578, 5.234, 10.327], [9.308, 9.13, 11.928], [0.308, 5.206, 12.891], [10.452, 0.746, 13.037], [1.563, 6.036, 7.2], [8.81, 6.611, 10.729], [1.379, 0.995, 12.357], [9.256, 2.443, 7.754], [2.486, 1.594, 9.194], [3.042, 7.8, 14.317], [8.118, 1.306, 7.643], [8.55, 1.154, 11.459], [7.418, 5.922, 15.014], [5.619, 5.34, 8.74], [3.941, 0.974, 11.372], [2.934, 0.415, 10.239], [10.043, 4.412, 14.032], [3.418, 9.474, 7.723], [1.402, 4.117, 17.459], [8.483, 7.932, 8.668], [4.61, 9.214, 12.723], [4.455, 5.193, 6.172], [5.246, 6.572, 5.81], [1.819, 4.564, 6.537], [4.138, 7.733, 13.155], [4.248, 5.209, 7.83], [5.016, 0.284, 12.398], [1.133, 3.718, 10.594], [1.948, 5.124, 13.118], [0.016, 4.571, 11.408], [0.328, 7.123, 9.133], [7.748, 7.434, 12.908], [9.045, 0.102, 12.621], [2.484, 4.658, 10.589], [0.644, 3.569, 9.041], [4.739, 2.2, 7.886], [10.146, 8.079, 6.759], [4.772, 8.794, 7.148], [9.119, 7.528, 12.046], [6.522, 4.073, 8.221], [7.016, 1.912, 6.609], [3.622, 9.763, 9.326], [6.17, 6.789, 8.268], [6.278, 0.168, 11.358], [5.922, 2.996, 7.13], [5.887, 7.631, 6.895], [7.143, 1.364, 10.685], [8.675, 8.676, 7.242], [2.334, 0.757, 13.637], [8.685, 10.321, 7.291], [1.411, 2.431, 11.56], [0.257, 4.085, 6.434], [2.465, 3.141, 7.058], [10.342, 6.783, 12.815], [2.119, 8.528, 7.576], [7.323, 1.287, 9.057], [10.026, 3.853, 7.887], [3.101, 0.407, 6.99], [5.366, 3.873, 5.87], [6.897, 6.24, 13.506], [0.922, 7.451, 7.639], [5.828, 4.202, 11.566], [6.872, 4.912, 12.596], [9.201, 5.213, 8.287], [3.126, 5.198, 11.987], [4.379, 4.191, 12.306], [3.167, 1.871, 7.738], [7.318, 8.254, 6.405], [9.676, 2.415, 23.001], [8.321, 9.419, 24.462], [3.07, 5.914, 24.472], [8.32, 5.914, 24.463], [9.689, 5.914, 22.994], [7.019, 4.162, 24.101], [9.688, 9.416, 22.993], [9.564, 5.968, 20.882], [4.102, 4.185, 18.88], [7.196, 8.478, 18.815], [1.774, 7.664, 24.102], [7.026, 7.665, 24.093], [1.803, 5.83, 19.916], [8.262, 0.679, 22.511], [5.871, 2.417, 24.529], [0.339, 2.38, 18.083], [8.453, 7.661, 20.279], [3.012, 4.157, 22.52], [1.676, 7.329, 17.582], [1.766, 0.667, 24.109], [5.448, 2.645, 17.174], [4.112, 9.383, 20.96], [3.605, 2.113, 15.637], [9.134, 9.6, 16.558], [3.022, 0.52, 20.306], [0.618, 2.415, 24.531], [5.541, 4.162, 22.717], [5.498, 2.248, 19.063], [2.773, 4.1, 20.396], [4.436, 5.915, 22.999], [0.293, 4.162, 22.718], [5.881, 5.92, 24.521], [7.356, 2.382, 15.184], [9.275, 2.504, 20.922], [3.025, 7.667, 22.517], [5.54, 0.669, 22.717], [4.424, 2.416, 23.008], [4.222, 2.348, 20.821], [2.62, 0.411, 15.563], [4.189, 5.86, 20.904], [5.882, 9.413, 24.523], [6.642, 3.801, 19.687], [5.551, 7.666, 22.705], [10.023, 0.72, 18.956], [7.019, 0.668, 24.1], [9.704, 4.102, 18.832], [4.436, 9.416, 23.001], [5.609, 9.404, 17.8], [3.062, 2.418, 24.49], [3.048, 7.706, 20.278], [8.263, 4.156, 22.512], [8.438, 4.327, 20.393], [0.629, 5.918, 24.525], [6.048, 7.938, 16.393], [3.07, 9.418, 24.473], [1.528, 1.008, 17.154], [0.292, 0.669, 22.718], [3.011, 0.678, 22.522], [5.527, 5.739, 19.285], [1.905, 9.371, 19.717], [1.768, 4.162, 24.108], [8.313, 2.417, 24.48], [1.808, 2.379, 19.805], [0.303, 7.666, 22.708], [4.34, 0.464, 18.808], [8.276, 7.667, 22.508], [8.627, 0.71, 20.349], [0.415, 5.818, 18.207], [9.302, 9.396, 20.899], [0.628, 9.412, 24.524], [9.717, 7.559, 18.695], [3.851, 9.444, 16.522], [0.484, 9.446, 17.855], [5.542, 2.444, 15.202], [6.408, 5.612, 17.471], [3.798, 6.195, 16.364], [3.646, 6.756, 11.946], [8.241, 7.594, 16.845], [9.475, 2.078, 16.579], [5.401, 6.853, 13.841], [5.572, 6.161, 15.942], [6.93, 0.921, 19.466], [5.283, 1.188, 13.707], [8.247, 0.042, 14.046], [4.51, 7.571, 18.92], [2.759, 7.951, 16.135], [1.426, 9.191, 15.84], [6.67, 0.141, 16.661], [5.21, 4.26, 15.179], [8.255, 0.619, 15.821], [3.485, 3.97, 16.712], [7.114, 6.132, 20.373], [9.611, 5.869, 16.696], [8.789, 4.08, 15.636]]}, "structure_after_r2SCAN": {"cell_angstrom": [10.5, 10.5, 30.0], "elements": "O Si O O O O Si O O O Si O O O Si O O Si O Si O Si O O O Si O Si Si O Si Si O O O O Si O O O O O Si O O O O O Si Si Si Si O O O O O O O O Si O O Si Si Si O O Si O Si O Hf O O O Hf Hf Hf O O O Hf Hf O O O Hf Hf O O Hf O O O O Hf O O Hf Hf Hf O O O O O O Hf O Hf O O O O O Hf O Hf Hf O Hf O Hf O O O O O O Hf O Hf O O O O O Hf Hf O O O O Sm Ti O O O Sm O O Ti O O O O Ti O O O Ti Sm O O Sm", "tags": "1010111101100101101110101000101111011100001000010010101001000001011011002222222111221221121211111221122211222111212121212121212122112212121112111111111111111111111111", "positions_angstrom": [[6.373, 2.752, 11.05], [9.276, 6.598, 9.186], [1.564, 10.389, 11.03], [2.996, 5.014, 5.469], [5.539, 5.22, 10.32], [9.269, 9.07, 11.866], [0.271, 5.152, 12.878], [10.363, 0.666, 13.014], [1.563, 6.036, 7.2], [8.79, 6.568, 10.716], [1.274, 0.906, 12.292], [9.256, 2.443, 7.754], [2.486, 1.594, 9.194], [2.971, 7.793, 14.196], [8.118, 1.306, 7.643], [8.482, 1.111, 11.442], [7.26, 5.861, 14.935], [5.619, 5.34, 8.74], [3.858, 0.941, 11.361], [2.878, 0.389, 10.213], [10.044, 4.307, 14.004], [3.418, 9.474, 7.723], [1.121, 4.016, 17.382], [8.483, 7.932, 8.668], [4.565, 9.122, 12.568], [4.455, 5.193, 6.172], [5.246, 6.572, 5.81], [1.819, 4.564, 6.537], [4.049, 7.677, 13.028], [4.248, 5.209, 7.83], [4.958, 0.194, 12.3], [1.09, 3.667, 10.593], [1.914, 5.07, 13.101], [-0.017, 4.552, 11.385], [0.328, 7.123, 9.133], [7.702, 7.396, 12.882], [8.964, 0.026, 12.566], [2.459, 4.56, 10.573], [0.644, 3.569, 9.041], [4.739, 2.2, 7.886], [10.146, 8.079, 6.759], [4.772, 8.794, 7.148], [9.084, 7.477, 12.032], [6.522, 4.073, 8.221], [7.016, 1.912, 6.609], [3.622, 9.763, 9.326], [6.17, 6.789, 8.268], [6.206, 0.11, 11.249], [5.922, 2.996, 7.13], [5.887, 7.631, 6.895], [7.088, 1.33, 10.659], [8.675, 8.676, 7.242], [2.249, 0.588, 13.531], [8.685, 10.321, 7.291], [1.306, 2.372, 11.559], [0.257, 4.085, 6.434], [2.465, 3.141, 7.058], [10.278, 6.726, 12.842], [2.119, 8.528, 7.576], [7.323, 1.287, 9.057], [10.026, 3.853, 7.887], [3.101, 0.407, 6.99], [5.366, 3.873, 5.87], [6.814, 6.198, 13.414], [0.922, 7.451, 7.639], [5.781, 4.159, 11.529], [6.859, 4.859, 12.53], [9.201, 5.213, 8.287], [3.078, 5.136, 11.952], [4.345, 4.157, 12.289], [3.167, 1.871, 7.738], [7.318, 8.254, 6.405], [9.44, 2.297, 22.844], [8.085, 9.301, 24.305], [2.834, 5.796, 24.315], [8.084, 5.796, 24.306], [9.452, 5.796, 22.838], [6.783, 4.044, 23.944], [9.452, 9.298, 22.836], [9.336, 5.838, 20.712], [3.866, 4.061, 18.717], [6.966, 8.394, 18.704], [1.538, 7.546, 23.945], [6.79, 7.547, 23.936], [1.584, 5.711, 19.819], [8.026, 0.561, 22.354], [5.635, 2.299, 24.373], [0.11, 2.271, 17.993], [8.21, 7.552, 20.133], [2.776, 4.039, 22.364], [1.514, 7.197, 17.501], [1.53, 0.549, 23.952], [5.262, 2.527, 17.025], [3.931, 9.263, 20.802], [3.484, 1.936, 15.444], [8.967, 9.554, 16.414], [2.818, 0.399, 20.176], [0.382, 2.297, 24.374], [5.305, 4.044, 22.56], [5.269, 2.138, 18.91], [2.554, 3.979, 20.248], [4.2, 5.797, 22.842], [0.056, 4.044, 22.562], [5.644, 5.802, 24.364], [7.196, 2.25, 15.082], [9.04, 2.399, 20.764], [2.789, 7.549, 22.36], [5.304, 0.551, 22.56], [4.188, 2.298, 22.851], [3.999, 2.239, 20.677], [2.429, 0.278, 15.465], [3.977, 5.735, 20.75], [5.646, 9.295, 24.366], [6.381, 3.698, 19.556], [5.315, 7.548, 22.548], [9.821, 0.623, 18.873], [6.783, 0.55, 23.943], [9.377, 3.999, 18.616], [4.2, 9.298, 22.844], [5.38, 9.283, 17.688], [2.826, 2.3, 24.333], [2.841, 7.582, 20.126], [8.027, 4.038, 22.356], [8.183, 4.213, 20.236], [0.393, 5.8, 24.369], [5.761, 7.821, 16.264], [2.834, 9.3, 24.316], [1.341, 0.973, 17.004], [0.056, 0.551, 22.561], [2.775, 0.56, 22.365], [5.302, 5.602, 19.13], [1.705, 9.258, 19.643], [1.532, 4.044, 23.951], [8.077, 2.299, 24.324], [1.583, 2.258, 19.683], [0.067, 7.548, 22.551], [4.114, 0.366, 18.661], [8.04, 7.549, 22.351], [8.389, 0.598, 20.212], [0.178, 5.73, 18.128], [9.065, 9.28, 20.751], [0.392, 9.294, 24.367], [9.487, 7.448, 18.58], [3.603, 9.331, 16.471], [0.289, 9.328, 17.752], [5.38, 2.34, 15.067], [6.188, 5.49, 17.326], [3.585, 6.08, 16.162], [3.538, 6.702, 11.833], [8.033, 7.542, 16.633], [9.269, 1.91, 16.5], [5.301, 6.774, 13.694], [5.366, 6.037, 15.787], [6.708, 0.832, 19.314], [5.23, 1.064, 13.617], [8.097, -0.074, 13.933], [4.296, 7.442, 18.772], [2.565, 7.83, 16.011], [1.236, 9.051, 15.674], [6.472, -0.021, 16.543], [5.066, 4.16, 15.021], [8.043, 0.531, 15.702], [3.198, 3.836, 16.511], [6.888, 6.012, 20.216], [9.522, 5.859, 16.531], [8.655, 3.977, 15.585]]}, "notes_on_the_results": {"known_limit": "Where our DFT code holds a lanthanide's 4f shell in the core, it uses pslibrary's PAW files with an added f projector. That projector was set by agreement with VASP, so a repeat in VASP isn't wholly independent. "}, "run_times": ["melt and quench of 2 cells with the learned potential PET-MAD, 64 runs (166 atoms): 2,433 to 7,972 s each on 4 vCPUs (AMD EPYC, Intel Xeon).", "r²SCAN relaxation in our DFT code, 128 runs (166 atoms): 126 to 1,040 s each on 16 vCPUs (AMD EPYC, Intel Xeon).", "HSE06 single point in our DFT code, 4 runs (166 atoms): 474 to 921 s each on 16 vCPUs (AMD EPYC)."]}